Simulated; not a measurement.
{"formula": "KYS2", "space_group": "R-3m", "property": "band gap", "method": {"name": "HSE06, without phonons or spin–orbit coupling, but for the values that name the coupling", "program": "dft", "known_error": "In our tests on 150 semiconductors to which it gave 1 to 4 eV, HSE06 missed the measured gap by 0.3 eV on average, and was up to about 1 eV too narrow in ionic ones."}, "notes": ["Coordinates of k are in the reciprocal axes of the conventional cell."], "values": {"band_gap_eV": 3.28, "gap_type": "indirect", "valence_top_at": "Γ", "conduction_bottom_at": "zone-boundary point k = (0, 0.5, 1)", "least_direct_gap_eV": 4.06, "least_direct_gap_at": "zone-boundary point k = (0, 0.5, 1)", "band_gap_with_spin_orbit_eV": 3.24}, "measured": ["The measured optical gap is 4.01 eV, at room temperature, from photoluminescence excitation spectra, on an Eu-doped single crystal, taken here to be of the form with space group R-3m (Jarý et al., Materials, 2015).", "A measured optical gap includes the effect of vibrations, which usually narrow it, by as much as 1 eV in the widest gaps. The exciton's binding lowers it too, and only some calculations include that. It can lie above a calculated one where the gap is indirect or forbidden, or where it is read from a Tauc plot, which depends on the kind of transition that is assumed.", "Measured on KYS2 (R-3m): band gap 4.01 eV (doped, band edge in photoluminescence excitation)."], "structure": {"cell": {"a": 4.025, "c": 21.805}, "sites": [["K", "3a", 0, 0, 0], ["Y", "3b", 0, 0, 0.5], ["S", "6c", 0, 0, 0.2348]], "relaxed_in": "r²SCAN+rVV10", "starting_structure": "a measured one from the Crystallography Open Database"}, "ground_state": {"method": "r²SCAN+rVV10", "program": "dft", "energy_above_hull_meV_per_atom": 0, "band_gap_eV": 2.67, "magnetic_order": "none"}, "notes_on_the_results": {"notes": ["The gap with spin–orbit coupling is HSE06's, less the 0.04 eV that the coupling takes from the gap in r²SCAN on this structure."]}, "run_times": {"this_property": ["HSE06 single point with band energies (4 atoms, 108 k-points, bands at 2 k-points): 9 s on 16 vCPUs (AMD EPYC).", "r²SCAN single point, 2 runs (4 atoms): 3 s (108 k-points) and 5 s (400 k-points) on 4 vCPUs (AMD EPYC).", "r²SCAN single point with band energies, 2 runs (4 atoms, 108 k-points): 5 s (bands at 8 k-points) and 6 s (bands at 68 k-points) on 4 vCPUs (AMD EPYC).", "r²SCAN+SOC single point with band energies (4 atoms, 108 k-points, with a search for the band edges over many further k-points): 4 s on 16 vCPUs (AMD EPYC).", "Together these used 4.7 vCPU-minutes.", "Of these, the runs added for a study of the band edges with spin–orbit coupling (methods run: r²SCAN, r²SCAN+SOC) used 2.3 vCPU-minutes.", "A calculation may also rest on runs that weren't added for it."]}}